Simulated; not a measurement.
{"formula": "BeGeP2", "space_group": "I-42d", "property": "point defect", "of": {"defect": "C on P's site"}, "method": {"name": "r²SCAN supercell at one k-point, searched from several starting structures in PBEsol, corrected for its size, and set against HSE06's band edges", "program": "VASP 6.6.1, with our DFT code for the band edges and the permittivity, and pydefect 0.10.1 for the correction", "known_error": "Twenty-four acceptors' levels were 0.26 eV from measured ones on average, and mostly too deep; formation energies were 0.5 eV off for Schottky and Frenkel pairs, nearly all in halides, and a like calculation of neutral oxygen vacancies was 0.8 eV off."}, "notes": ["Charges from +1 to −1 were calculated, in a supercell of 48 atoms whose images lie 9.7 Å apart. There, at one mean-value k-point, away from Γ, VASP relaxed eight defect structures with PBEsol, and then, with r²SCAN, the best at each charge that the defect held. A relaxation stops, often at its first step in the second functional, once it is predicted to gain under 4 meV more in the first or 8 meV in the second, and that gain is counted. One that runs out of steps may have up to 50 meV left. The size correction (after Kumagai and Oba) uses a static permittivity of 10.6 to 10.9 by axis.", "Only the nearest neighbours are listed, so longer bonds may be left out.", "The remaining notes are on the crystal's structure and ground state.", "The gap in r²SCAN is typically 20 to 30% too narrow, by our tests."], "caution": "Some of these results are doubtful; see the notes after them.", "structure": {"cell": {"a": 5.185, "c": 10.399}, "sites": [["Be", "4a", 0, 0, 0], ["Ge", "4b", 0, 0, 0.5], ["P", "8d", 0.2245, 0.25, 0.125]], "relaxed_in": "r²SCAN", "starting_structure": "a calculated one from the Materials Project"}, "values": {"host_band_gap_eV": 1.62, "stable_charges": [0, -1], "transition_levels": [{"charges": "0/-1", "above_valence_band_eV": 0.06, "below_conduction_band_eV": 1.56, "kind": "shallow acceptor"}], "formation_energy_with_fermi_level_at_valence_band_top_eV": {"0": 2.64, "-1": 2.7}, "formation_energy_with_fermi_level_in_mid_gap_eV": 1.89, "growth_for_these_energies": {"favours_the_defect": "most", "chemical_potentials_from_elements_at_0_K_eV": {"C": 0.0, "P": -0.47}, "in_equilibrium_with": ["elemental C", "elemental Ge", "solid Be₂C from the Materials Project"]}}, "ground_state": {"method": "r²SCAN", "program": "our DFT code", "energy_above_hull_meV_per_atom": 0, "magnetic_order": "none"}, "notes_on_the_results": {"notes": ["Aligned by the mean electrostatic potential, HSE06's valence-band top lies 0.29 eV below r²SCAN's, and its conduction-band bottom 0.17 eV above r²SCAN's, whose gap is 1.16 eV with the supercell's settings. Unless it is said below, a deep level stays put while those edges move, so its depth changes by that edge's shift.", "The level (0/−1) is shallow: no deeper state of its hole was found by a search that began in PBEsol, and a hydrogen-like model with a calculated band mass of 0.46 free-electron masses binds it by roughly 0.055 eV.", "At a charge of −1, it has 2 Be at 1.85 Å and 2 Ge at 1.99 Å, where P had 2 Be at 2.17 Å and 2 Ge at 2.33 Å.", "With the Fermi level at the valence-band top, the formation energy is 4.77 eV at a charge of +1. By these runs that charge is never stable, and in a larger cell the defect may not keep it."]}, "run_times": {"this_property": ["Our DFT code, r²SCAN single point (8 atoms, 75 k-points): 6 s on 4 vCPUs (AMD EPYC).", "Our DFT code, HSE06 single point with band energies (8 atoms, 147 k-points, bands at 1 k-point): 7.2 min on 16 vCPUs (AMD EPYC).", "Our DFT code, r²SCAN single point with band energies (8 atoms, 147 k-points, bands at 4 k-points): 7 s on 4 vCPUs (AMD EPYC).", "Our DFT code, r²SCAN DFPT Γ-point phonons, permittivity and Born charges with their ground state (8 atoms, 147 k-points, further k-points of its own for the field's response): 70 s on 4 vCPUs (Intel Xeon Platinum 8488C).", "pydefect, finite-size charge corrections, 7 runs: 2 to 3 s each on 4 vCPUs (AMD EPYC), summing to 16 s.", "Its runs, timed or not, include those on the perfect crystal, and any on an element, but not those behind its hull of competing phases."]}}